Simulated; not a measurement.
{"formula": "SrAgIn2", "space_group": "Cmcm", "property": "Bader charges", "method": {"name": "r²SCAN, with Bader's analysis of the density", "program": "our DFT code", "known_error": "In our tests on over 100 crystals, our DFT code's and VASP's mean charges of an element differed by 0.01 e in the median, and by about 0.3 e at most, in perchlorates, where our DFT code's match a calculation with all the electrons."}, "notes": ["A Bader charge is not an oxidation state: in a salt it's usually smaller, and in an alloy it also counts how the atoms share the space.", "Our own script averages the atoms' charges, and gives any maximum of the density on a bond between two like atoms of a non-metal or metalloid to those atoms.", "Electrons between the atoms, as in an electride, count as an atom's unless the density has a maximum there."], "values": {"mean_charges_e": {"Sr": 1.35, "Ag": -0.75, "In": -0.3}, "mean_basin_volumes_Å3": {"Sr": 20.3, "Ag": 25.6, "In": 29.1}}, "structure": {"cell": {"a": 4.816, "b": 11.277, "c": 7.664}, "sites": [["Sr", "4c", 0, 0.0781, 0.25], ["Ag", "4c", 0, 0.7902, 0.25], ["In", "8f", 0, 0.364, 0.0552]], "relaxed_in": "r²SCAN", "starting_structure": "a calculated one from the Alexandria database"}, "ground_state": {"method": "r²SCAN", "program": "our DFT code", "energy_above_hull_meV_per_atom": 23, "magnetic_order": "none"}, "run_times": {"this_property": ["Our DFT code, r²SCAN single point with Bader charges (8 atoms, 540 k-points): 35 s on 4 vCPUs (AMD EPYC)."]}}